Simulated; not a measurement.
{"formula": "Rb5Zr4F21", "space_group": "P2_1", "property": "refractive index and optical absorption", "method": {"name": "r²SCAN by independent particles, moved to HSE06's gap, without excitons, local fields, phonons or spin–orbit coupling", "program": "dft", "known_error": "In our tests on 54 crystals with direct gaps over 1.2 eV, it missed the refractive index measured below the gap by 3% on average, while Abbe numbers were about a quarter too high, and absorption near the edge was often only half the measured."}, "notes": ["The onsets rest on HSE06's gap, which is too narrow in such halides, and leave out excitons, which lower a real edge and so take back part of that error. In our tests on five, that gap lay from 1.5 eV under the measured edge of absorption to 0.3 above it.", "Coordinates of k are in the reciprocal axes of the conventional cell.", "The remaining notes are on the crystal's structure and ground state.", "The gap of a halide in r²SCAN is typically 25 to 35% too narrow, by our tests."], "structure": {"cell": {"a": 7.819, "b": 11.175, "c": 11.574, "beta": 98.42}, "sites": [["Rb", "2a", 0.0248, 0, 0.2431], ["Rb", "2a", 0.1616, 0.6639, 0.3984], ["Rb", "2a", 0.1905, 0.8468, 0.9542], ["Rb", "2a", 0.2817, 0.5093, 0.1099], ["Rb", "2a", 0.3171, 0.9622, 0.6106], ["Zr", "2a", 0.1707, 0.291, 0.4113], ["Zr", "2a", 0.213, 0.1857, 0.9095], ["Zr", "2a", 0.4669, 0.6466, 0.7754], ["Zr", "2a", 0.4974, 0.826, 0.268], ["F", "2a", -0.0051, 0.2805, 0.2705], ["F", "2a", 0.0111, 0.3769, 0.499], ["F", "2a", 0.063, 0.0809, 0.7929], ["F", "2a", 0.0406, 0.1172, 0.005], ["F", "2a", 0.1027, 0.1317, 0.4689], ["F", "2a", 0.1128, 0.3478, 0.9391], ["F", "2a", 0.2322, 0.264, 0.7431], ["F", "2a", 0.2559, 0.7788, 0.187], ["F", "2a", 0.2835, 0.4316, 0.3479], ["F", "2a", 0.2981, 0.6184, 0.8838], ["F", "2a", 0.3348, 0.6936, 0.6219], ["F", "2a", 0.3233, 0.179, 0.3195], ["F", "2a", 0.3386, 0.1992, 0.086], ["F", "2a", 0.344, 0.8916, 0.3787], ["F", "2a", 0.3437, 0.4822, 0.701], ["F", "2a", 0.3634, 0.3013, 0.5512], ["F", "2a", 0.381, 0.0526, 0.9104], ["F", "2a", 0.3861, 0.9898, 0.1741], ["F", "2a", 0.4327, 0.8218, 0.8], ["F", "2a", 0.4556, 0.2927, 0.905], ["F", "2a", 0.4809, 0.6514, 0.3031]], "relaxed_in": "r²SCAN", "starting_structure": "a measured one from the Crystallography Open Database"}, "values": {"refractive_index_at_long_wavelengths": 1.48, "electronic_permittivity": 2.19, "refractive_index_at_589_nm": 1.49, "refractive_index_at_589_nm_by_polarisation": {"at 44° from a": 1.48, "at 36° from c": 1.49, "along b": 1.5}, "birefringence_at_long_wavelengths": 0.012, "birefringence_at_589_nm": 0.012, "abbe_number": 86, "onset_of_direct_absorption_at_1_per_μm_eV": 8.65, "onset_above_band_gap_eV": 0.42, "onset_of_direct_absorption_at_10_per_μm_eV": 9.11, "direct_absorption_at_589_nm_per_μm": 0, "efficiency_of_an_ideal_solar_cell_0.5_μm_thick_by_direct_absorption_percent": 0.0}, "ground_state": {"method": "r²SCAN", "program": "dft", "energy_above_hull_meV_per_atom": 9, "magnetic_order": "none"}, "notes_on_the_results": {"notes": ["Every transition is moved up by 1.54 eV, which makes the least direct gap 8.23 eV, as in HSE06. That is also its band gap.", "The transition across r²SCAN's least direct gap, at the zone-boundary point k = (0.5, 0, −0.5), is forbidden or nearly so: its Kane energy 2|p|²/m is under 0.01 eV. The first transition at that point whose mean Kane energy is 1 eV or more lies 1.20 eV higher.", "Direct absorption that is under 1 per μm, but can still matter in a thick piece, begins at the least direct gap of 8.23 eV.", "Some polarisation reaches 1 per μm at 8.40 eV, and at 8.83 eV all of them do, a spread of 0.43 eV. The first polarisation lies at 48° from a and the last along b, 90° apart. In between, the strongest absorption falls back to 1.1 per μm, at 8.60 eV.", "Up to 15 eV, the mean ε₂, smoothed by 0.1 eV, has peaks of 2.6 at 10.1 eV and 2.4 at 13.0 eV."]}, "run_times": {"this_property": ["HSE06 single point with band energies (60 atoms, 6 k-points, bands at 7 k-points): 51 s on 32 vCPUs (AMD EPYC).", "r²SCAN single point with independent-particle optics (60 atoms, 24 k-points, 511 bands, k·p interpolation between the k-points): 2.4 min on 16 vCPUs (Intel Xeon).", "r²SCAN single point with independent-particle optics (60 atoms, 24 k-points, 1 k-point for the optics, 187 empty bands): 2.0 min on 16 vCPUs (Intel Xeon).", "Together these used 98 vCPU-minutes."]}}